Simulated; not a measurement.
{"formula": "VFeSb", "space_group": "P-3m1", "property": "Bader charges", "method": {"name": "r²SCAN, with Bader's analysis of the density", "program": "our DFT code", "known_error": "In our tests on over 100 crystals, our DFT code's and VASP's mean charges of an element differed by 0.01 e in the median, and by about 0.3 e at most, in perchlorates, where our DFT code's match a calculation with all the electrons."}, "notes": ["A Bader charge is not an oxidation state: in a salt it's usually smaller, and in an alloy it also counts how the atoms share the space.", "Our own script averages the atoms' charges, and gives any maximum of the density on a bond between two like atoms of a non-metal or metalloid to those atoms.", "Electrons between the atoms, as in an electride, count as an atom's unless the density has a maximum there.", "The values leave out spin–orbit coupling.", "The remaining notes are on the crystal's structure and ground state.", "r²SCAN puts the magnetic metals Cr, Fe and Co too low in energy beside many of their compounds, so one that has been made can seem unstable, most of all where that element is among its competing phases.", "r²SCAN can give a metal moments that are too large, or that the real one lacks, and can choose the wrong order.", "r²SCAN's large moments on V made several metals' volumes over 5% too large in our tests."], "caution": "The crystal's structure or ground state is in some doubt; see the notes after the results.", "values": {"mean_charges_e": {"V": 0.88, "Fe": -0.11, "Sb": -0.76}, "mean_basin_volumes_Å3": {"V": 11.9, "Fe": 13.1, "Sb": 23.5}}, "structure": {"cell": {"a": 4.242, "c": 6.221}, "sites": [["V", "1a", 0, 0, 0], ["V", "1b", 0, 0, 0.5], ["Fe", "2d", "1/3", "2/3", 0.1436], ["Sb", "2d", "1/3", "2/3", 0.7233]], "relaxed_in": "r²SCAN", "starting_structure": "a calculated one from the Open Quantum Materials Database"}, "ground_state": {"method": "r²SCAN", "program": "our DFT code", "energy_above_hull_meV_per_atom": 242, "magnetic_order": "ferrimagnetic"}, "notes_on_the_results": {"notes": ["The remaining notes are on the crystal's structure and ground state.", "The crystal's relaxation moved far from the starting structure.", "The crystal's relaxation began in space group P6_3/mmc with 6 atoms in the primitive cell, and didn't keep that symmetry.", "Another structure of this formula, one from the Materials Project in space group F-43m, lies 176 meV per atom below the crystal."]}, "run_times": {"this_property": ["Our DFT code, r²SCAN single point with Bader charges (6 atoms, 1,125 k-points, spin-polarised): 73 s on 4 vCPUs (Intel Xeon)."]}}